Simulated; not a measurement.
{"formula": "MnV(PO4)2(OH)2", "space_group": "P-1", "property": "magnetic ordering temperature, exchange couplings and magnons", "method": {"name": "r²SCAN+U (U = 1.7 eV on Mn and 1 eV on V) fit to collinear orders' energies, with a classical Monte Carlo", "program": "The DFT code and UppASD 6.0.2", "known_error": "On oxides and fluorides with a U it was mostly too low, and came within a quarter of the measured ordering temperature for 7 of 9 in our first test but only 1 of 11 in a second, where it gave 0.1 to 2 times the measured one, and it was far too high for a ferromagnetic iodide."}, "notes": ["The couplings are from the energies of collinear orders, with the relaxed crystal held. 27 runs were made, in cells of up to 32 atoms. The k-meshes have 32 to 72 points.", "The Curie–Weiss temperature is much rougher than an ordering temperature, and can have the wrong sign where couplings compete.", "A coupling's neighbours are the number of such pairs that an atom of its first site has, on average.", "With a U the couplings and magnons may still be too strong. Classical spins order too low, which can hide that in the temperature.", "The remaining notes are on the crystal's structure and ground state.", "In our tests on oxides, the gap in r²SCAN with a U missed measured ones by 0.5 eV on average, and was about as often too wide as too narrow.", "r²SCAN+U can choose the wrong magnetic order, or give one to a crystal that really has none."], "values": {"curie_temperature_K": 34, "mean_field_temperature_K": 79, "curie_weiss_temperature_K": 50, "model_keeps_the_order": true, "magnon_bandwidth_meV": 55, "spin_wave_stiffness_meV_Å2": 29, "exchange_stiffness_pJ_per_m": 0.28, "mean_spins_with_what_they_induce_μB": {"Mn": 3.0, "V": 1.0}, "chief_couplings": [{"pair": "Mn–V", "distance_Å": 3.56, "neighbours": 2, "J_meV": 9.1}, {"pair": "Mn–V", "distance_Å": 5.26, "neighbours": 2, "J_meV": 0.31}, {"pair": "Mn–V", "distance_Å": 5.41, "neighbours": 2, "J_meV": 0.46}, {"pair": "Mn–V", "distance_Å": 5.87, "neighbours": 2, "J_meV": 0.41}, {"pair": "Mn–Mn", "distance_Å": 5.17, "neighbours": 2, "J_meV": -0.19}, {"pair": "Mn–Mn", "distance_Å": 7.12, "neighbours": 2, "J_meV": 0.5}, {"pair": "V–V", "distance_Å": 7.12, "neighbours": 2, "J_meV": -0.39}]}, "structure": {"cell": {"a": 5.112, "b": 5.168, "c": 7.116, "alpha": 106.02, "beta": 107.83, "gamma": 100.69}, "sites": [["Mn", "1a", 0, 0, 0], ["V", "1b", 0, 0, 0.5], ["H", "2i", 0.3291, 0.9599, 0.3066], ["P", "2i", 0.3259, 0.6724, 0.7696], ["O", "2i", 0.1082, 0.6863, 0.8766], ["O", "2i", 0.1231, 0.9435, 0.2635], ["O", "2i", 0.2538, 0.3642, 0.6259], ["O", "2i", 0.3093, 0.8602, 0.6334], ["O", "2i", 0.3671, 0.2386, 0.0673]], "relaxed_in": "r²SCAN+U (U = 1.7 eV on Mn and 1 eV on V)", "starting_structure": "a calculated one from the Materials Project"}, "ground_state": {"method": "r²SCAN+U", "program": "dft", "energy_above_hull_meV_per_atom": 46, "magnetic_order": "ferromagnetic"}, "notes_on_the_results": {"notes": ["They are fitted to E = −Σ J e·e over pairs of unit vectors, so a positive J favours parallel spins. There are 16 couplings, out to 7.4 Å, which take in those of longer bonds. Of the couplings, 9 are too small to tell from none, and taken as none. The fit has no separate term for 2 bonds within that reach, the shortest at 7.04 Å, so their couplings are either missing or taken in by others. The fit misses the energies by 0.08 meV per spin, where those energies span 21 meV per spin.", "All of one atom's couplings add up to: Mn +21.2, V +19.8 meV.", "In the model this order is stable against every small turn, so no spiral, canting or other order lies lower.", "The magnons are from linear spin-wave theory without anisotropy. Their stiffness is the geometric mean of three principal values that run from 10 to 120 meV Å².", "With the same couplings, quantum spins that all had one S would have mean-field and Curie–Weiss temperatures (S + 1)/S times as large as these classical ones. But the model's moments differ in size, and if the real spins do too, no such factor holds."]}, "run_times": {"this_property": ["r²SCAN+U single point, 27 runs (spin-polarised): from 9 s (16 atoms, 72 k-points) to 30 s (32 atoms, 48 k-points) on 16 vCPUs (Intel Xeon), summing to 8.8 min.", "UppASD, classical Heisenberg Monte Carlo temperature scan with the model's ground state and spin waves (2 spins and 11 couplings per cell, supercells of some thousands of spins): 23 s on 16 vCPUs (AMD EPYC).", "Together these used 2.5 vCPU-hours."]}}